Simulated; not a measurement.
{"formula": "TlCa2AcTe4", "space_group": "P2/m", "property": "Bader charges", "method": {"name": "r²SCAN+rVV10, with Bader's analysis of the density", "program": "our DFT code", "known_error": "In our tests on over 100 crystals, our DFT code's and VASP's mean charges of an element differed by 0.01 e in the median, and by about 0.3 e at most, in perchlorates, where our DFT code's match a calculation with all the electrons."}, "notes": ["Sites are numbered by element in the order of the structure's list, and are given only where an element's atoms differ by 0.05 e or more.", "A Bader charge is not an oxidation state: in a salt it's usually smaller, and in an alloy it also counts how the atoms share the space.", "Our own script averages the atoms' charges, and gives any maximum of the density on a bond between two like atoms of a non-metal or metalloid to those atoms.", "The values leave out spin–orbit coupling.", "The remaining notes are on the crystal's structure and ground state.", "Without spin–orbit coupling, a narrow gap in r²SCAN+rVV10 of a compound of Sb, Te, Hg or Tl can be too wide as well as too narrow."], "values": {"mean_charges_e": {"Tl": 0.42, "Ca": 1.48, "Ac": 1.92, "Te": -1.32}, "charges_of_unlike_sites_e": {"Te1": -1.35, "Te2": -1.3}, "mean_basin_volumes_Å3": {"Tl": 30.6, "Ca": 15.2, "Ac": 27.8, "Te": 48.6}}, "structure": {"cell": {"a": 8.031, "b": 4.644, "c": 8.013, "beta": 108.76}, "sites": [["Tl", "1a", 0, 0, 0], ["Ca", "1e", 0.5, 0.5, 0], ["Ca", "1g", 0.5, 0, 0.5], ["Ac", "1f", 0, 0.5, 0.5], ["Te", "2m", 0.2642, 0, 0.7508], ["Te", "2n", 0.2702, 0.5, 0.2633]], "relaxed_in": "r²SCAN+rVV10", "starting_structure": "a calculated one from the Alexandria database"}, "ground_state": {"method": "r²SCAN+rVV10", "program": "our DFT code", "energy_above_hull_meV_per_atom": 50, "magnetic_order": "none"}, "run_times": {"this_property": ["Our DFT code, r²SCAN+rVV10 single point with Bader charges (8 atoms, 128 k-points): 20 s on 4 vCPUs (AMD EPYC)."]}}